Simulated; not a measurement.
{"formula": "Ho6Ni2Sn", "space_group": "Immm", "property": "surface energy and work function", "of": {"face": "(1 0 1)", "terminations": ["Sn, with HoNi at 0.88 Å beneath it as cut", "HoNi, with 2 Ho at 0.51 Å beneath it as cut"]}, "method": {"name": "r²SCAN on a slab", "program": "our DFT code", "known_error": "In our r²SCAN tests, work functions were 0.2 eV too low on average and up to 0.7 (37 faces of 16 crystals), and five elements' mean surface energies within 21% of measurement; compounds' are untested."}, "notes": ["The slab has no spin, so any moment that Ni would take up at the face is left out.", "The surface stress is rough: in our test on one face of a metal, it went from 0.8 to 1.9 N/m with the mesh and the thickness.", "The cut breaks 18.3 Ho–Ho (3.48 to 3.71 Å), 9.1 Ho–Sn (3.34 to 3.61 Å), 6.1 Ho–Ni (2.86 Å) and 1.5 Ni–Ni (2.51 Å) bonds per nm², for the two new faces together.", "The slab's two sides differ, so its energy and stress are their means, and any pair of numbers is in the order of the terminations.", "The slab is bare and stoichiometric. A learned potential (PET-OMat) chose its cut and starting positions, from which r²SCAN relaxed it, with its middle held. A reconstruction may have been missed, and no other thickness was tried.", "The values leave out spin–orbit coupling.", "The remaining notes are on the crystal's structure and ground state.", "Ho is calculated as trivalent, with its 4f electrons held in the core, so their moment and levels are left out. Its PAW file is pslibrary's, regenerated with an added f projector that was set by agreement with VASP.", "The ground state's values with spin–orbit coupling are our DFT code's without it, plus the changes that VASP finds in r²SCAN, since our DFT code can't add it with our PAW files that hold 4f electrons in the core."], "structure": {"cell": {"a": 9.222, "b": 9.633, "c": 10.031}, "sites": [["Ho", "8l", 0, 0.2939, 0.2296], ["Ho", "8m", 0.191, 0, 0.1737], ["Ho", "8n", 0.2949, 0.3189, 0], ["Ni", "4g", 0, 0.1464, 0], ["Ni", "4i", 0, 0, 0.3748], ["Sn", "2b", 0, 0.5, 0.5], ["Sn", "2d", 0.5, 0, 0.5]], "relaxed_in": "r²SCAN", "starting_structure": "a calculated one from the Materials Project", "slab": {"atoms": 36, "thickness_A": 13.6, "surface_cell": {"a": 8.34, "b": 8.34, "gamma": 70.5}}}, "values": {"mean_surface_energy_J_per_m2": 1.18, "work_function_eV": [3.99, 3.29], "mean_tensile_surface_stress_averaged_over_directions_N_per_m": 0.5, "outer_atoms_move_out_from_slab_middle_A": [{"Sn": -0.24}, {"Ho": -0.07, "Ni": -0.17}]}, "ground_state": {"method": "r²SCAN", "program": "our DFT code", "energy_above_hull_meV_per_atom": 35, "magnetic_order_without_4f_moments": "none"}, "notes_on_the_results": {"notes": ["Another cut of this face gives 1.13 J/m².", "The remaining notes are on the crystal's structure and ground state.", "Its lanthanide's own metal may have a lower magnetic order or stacking than we have counted, which could raise the energy above the hull slightly.", "In r²SCAN the crystal came out without moments, but a metal with much Ho can have a lower state with weak 5d moments, as the element has. The crystal's height above the hull, if any, would then be slightly too high."]}, "run_times": {"this_property": ["The learned potential PET-OMat, first guess at the structure, which DFT may not use (18 atoms): 8 s on 4 vCPUs (Intel Xeon).", "The learned potential PET-OMat, screening and relaxations of candidate slabs, 4 runs (at most 112 atoms): from 1.7 min (1 face) to 7.6 min (13 faces) on 16 vCPUs (AMD EPYC), summing to 13 min.", "Our DFT code, r²SCAN relaxation in a fixed cell, 5 runs (cell with vacuum): from 1.9 min (36 atoms, 25 k-points, 5 steps) to 5.3 min (72 atoms, 15 k-points, 7 steps) on 16 vCPUs (AMD EPYC), summing to 16 min.", "Our DFT code, r²SCAN single point, 10 runs: from 49 s (18 atoms, 490 k-points) to 6.4 min (72 atoms, 28 k-points, cell with vacuum) on 16 vCPUs, summing to 24 min.", "Together these used 14 vCPU-hours.", "These runs were for 5 cuts of its faces together."]}}